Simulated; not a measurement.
{"formula": "Ba5Se4S", "space_group": "Immm", "property": "band gap under pressure", "method": {"name": "r²SCAN+rVV10, from cells of slightly less and more volume with the shape and atoms relaxed, at 0 K", "program": "dft", "known_error": "In our tests of r²SCAN on nine mostly stiff crystals without moments, the gap's dE/d ln V was on average 1.0 eV from the measured one and its dE/dP 7 meV per GPa, though a soft crystal's error per GPa can be many times that."}, "notes": ["The remaining notes are on the crystal's structure and ground state.", "The gap in r²SCAN+rVV10 is typically 20 to 30% too narrow, by our tests."], "structure": {"cell": {"a": 4.64, "b": 6.57, "c": 23.216}, "sites": [["Ba", "2a", 0, 0, 0], ["Ba", "4i", 0, 0, 0.2007], ["Ba", "4i", 0, 0, 0.4036], ["Se", "4j", 0.5, 0, 0.0996], ["Se", "4j", 0.5, 0, 0.3016], ["S", "2d", 0.5, 0, 0.5]], "relaxed_in": "r²SCAN+rVV10", "starting_structure": "a calculated one from the Alexandria database"}, "values": {"gap_slope_with_pressure_meV_per_GPa": -39.0, "gap_slope_with_log_volume_eV": 1.63, "least_direct_gap_slope_with_log_volume_eV": 1.64, "hydrostatic_bulk_modulus_GPa": 41.7}, "ground_state": {"method": "r²SCAN+rVV10", "program": "dft", "energy_above_hull_meV_per_atom": 4, "band_gap_eV": 2.32, "magnetic_order": "none"}, "notes_on_the_results": {"notes": ["With 2% less and more volume (steps of 0.02 in ln V), and the shape and atoms relaxed, the pressure changes by +0.87 and −0.80 GPa, which is a bulk modulus of 41.7 GPa. Each 1% of volume changes a by 0.33%, b by 0.34% and c by 0.33%.", "The r²SCAN+rVV10 gap changes by −34 meV when squeezed and by +31 meV when stretched, so dE/d ln V is 1.63 eV and dE/dP is −39.0 meV per GPa.", "The least direct gap changes by −34 meV when squeezed and by +31 meV when stretched, so its dE/d ln V is 1.64 eV and its dE/dP is −39.2 meV per GPa."]}, "run_times": {"this_property": ["r²SCAN+rVV10 relaxation in a fixed cell, 6 runs (10 atoms, 120 k-points): from 8 s (2 steps) to 14 s (3 steps) on 16 vCPUs (AMD EPYC), summing to 67 s.", "r²SCAN+rVV10 single point with band energies, 3 runs (10 atoms, 25 k-points, bands at 30 k-points): 15 to 17 s each on 4 vCPUs (AMD EPYC), summing to 48 s.", "Together these used 21 vCPU-minutes."]}}